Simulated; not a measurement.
{"formula": "Pd2Au5Al", "space_group": "Pbam", "property": "orbital make-up of the electronic states", "method": {"name": "r²SCAN, with Löwdin's projections of the states", "program": "our DFT code", "known_error": "In our tests on 61 crystals, our DFT code and VASP agreed within 0.05 eV on a centre and 1 point on a share nine times in ten, but another choice of orbitals often changes a share by 10 to 60% of itself, and typically moves a centre by 0.1 eV, or by 0.3 for an early metal's d and 0.7 for a metal's p."}, "notes": ["Our DFT code projects the states on free atoms' orbitals, made orthogonal by Löwdin's method, and our own script averages over energy, so counts and shares are approximate.", "A shell's centre is the mean energy of the middle 80% of its filled states, over all its element's atoms, and its marks are the means around their 10% and 90% points. Its count includes its share of the bonds, so a formally empty shell has one too.", "Energies are from the Fermi level, and states are counted down to −12 eV, or −17 for Al 3p. A shell may have gaps between its marks, so its centre is a mean and needn't be a level. Weight in a distant band can pull a mark far out, and the centre too.", "Densities of states are of both spins, and are converged to about 5%, except beside narrow peaks and in dips. Those at the Fermi level are averaged over about 0.1 eV, so beside a steep edge they take in its tail.", "These states are calculated without spin–orbit coupling, which would split Au 5d."], "caution": "Some of these results are doubtful; see the notes after them.", "structure": {"cell": {"a": 5.701, "b": 11.356, "c": 4.069}, "sites": [["Pd", "4g", 0.2009, 0.3953, 0], ["Au", "2b", 0, 0, 0.5], ["Au", "4g", 0.2073, 0.1348, 0], ["Au", "4h", 0.0287, 0.7394, 0.5], ["Al", "2d", 0, 0.5, 0.5]], "relaxed_in": "r²SCAN", "starting_structure": "a calculated one from the Alexandria database"}, "values": {"filled_shells": {"Pd 4d": {"electrons_per_atom": 9.4, "centre_eV": -2.85, "lower_mark_eV": -5.4, "upper_mark_eV": -1.5}, "Au 5d": {"electrons_per_atom": 9.7, "centre_eV": -4.49, "lower_mark_eV": -6.4, "upper_mark_eV": -2.1}, "Al 3p": {"electrons_per_atom": 2.2, "centre_eV": -4.47, "lower_mark_eV": -7.3, "upper_mark_eV": -0.8}}, "states_at_the_fermi_level_per_eV_per_atom": 0.26, "mean_states_per_eV_per_atom_in_ranges_from_the_fermi_level": {"−1.5 to 0 eV": 0.4, "−0.3 to 0 eV": 0.25, "0 to 0.3 eV": 0.27, "0 to 1.5 eV": 0.28}, "shares_at_the_fermi_level_percent": {"Pd 4d": 21, "Au 5d": 18, "Al 3p": 15, "the rest": 46}, "states_at_the_fermi_level_per_eV_per_atom_of_its_element": {"Pd 4d": 0.22, "Au 5d": 0.074, "Al 3p": 0.32}}, "ground_state": {"method": "r²SCAN", "program": "our DFT code", "energy_above_hull_meV_per_atom": 39, "magnetic_order": "none"}, "notes_on_the_results": {"notes": ["Within 1.5 eV of the Fermi level the density of states, per eV and atom and averaged over about 0.1 eV, is highest (1.06) at the lower end of that range. Within 1.5 eV of the Fermi level it is lowest (0.23) at −0.35 eV.", "The rest of the states lies in shells that aren't named, such as most elements' outer s, or in no orbital, as between the atoms. At the Fermi level it is so large that the named shells are a poor description. Most metals' empty p shells aren't projected on, so their neighbours' counts and shares take in part of that weight."]}, "run_times": {"this_property": ["Our DFT code, r²SCAN single point with density of states (16 atoms, 162 k-points, 1,152-point k-mesh for the density of states): 66 s on 16 vCPUs (Intel Xeon)."]}}